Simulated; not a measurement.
{"formula": "LiZrCoSn", "space_group": "F-43m", "property": "spin–orbit splittings at the band edges", "method": {"name": "r²SCAN with spin–orbit coupling", "program": "dft", "known_error": "In our tests on 11 semiconductors with no atom heavier than tellurium, r²SCAN's split-off energies were typically 5% under the measured ones (in Carrier and Wei, arXiv:cond-mat/0403409), while its gaps are usually too narrow, and its spin splittings have had only one test against measurement (Sakano et al., arXiv:1205.3005)."}, "notes": ["The bands, and so the gap, were made self-consistent with spin–orbit coupling, with no atom moved.", "The remaining notes are on the crystal's structure and ground state.", "In an intermetallic compound, boride, carbide or silicide of a transition metal, the gap in r²SCAN can be too wide as well as too narrow."], "values": {"r²SCAN_gap_without_the_coupling_eV": 1.13, "r²SCAN_gap_with_the_coupling_eV": 1.13, "valence_top_at": "L", "conduction_bottom_at": "X", "valence_spin_splitting_meV": 0, "valence_spin_splitting_coefficient_α_eV_Å": 0.09, "conduction_spin_splitting_meV": 0, "conduction_spin_splitting_coefficient_α_eV_Å": 0.08}, "structure": {"cell": {"a": 6.263}, "sites": [["Li", "4a", 0, 0, 0], ["Zr", "4c", 0.25, 0.25, 0.25], ["Co", "4b", 0.5, 0.5, 0.5], ["Sn", "4d", 0.75, 0.75, 0.75]], "relaxed_in": "r²SCAN", "starting_structure": "a calculated one from the Open Quantum Materials Database"}, "ground_state": {"method": "r²SCAN", "program": "dft", "energy_above_hull_meV_per_atom": 0, "magnetic_order": "none"}, "notes_on_the_results": {"notes": ["Without the coupling, neither edge is a threefold level that lies clear of the other bands, so no split-off energy is given.", "Spins at the valence edge: the band's two branches lie within 1 meV of each other. Near L they part by 2αk, with a linear coefficient α of 0.09 eV Å across [1 1 1] and next to nothing along it. The two branches carry next to no spin. What they have is about 1% of a full spin, and its share on one axis, 50%, doesn't count.", "Spins at the conduction edge: the band's two branches lie within 1 meV of each other. Near X they part by 2αk, with a linear coefficient α of 0.08 eV Å across [1 0 0] and next to nothing along it. The spins turn the opposite way to k as k goes round the point, in Dresselhaus's pattern. Their component along any one axis makes up at most 50% of their squared length, with each direction of k weighted by its splitting squared. The points that are equivalent to it, or nearly, have other axes, and over them all the share is 33%. Rashba's pattern makes up 0% of the spins' squared length, with the same weights."]}, "run_times": {"this_property": ["r²SCAN+SOC single point with band energies (4 atoms, 5×5×5 k-mesh, with a search for the band edges over many further k-points): 7 s on 4 vCPUs (AMD EPYC)."]}}